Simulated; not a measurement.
{"formula": "LaMg3Ir", "space_group": "P2_1/m", "property": "Mössbauer parameters", "of": {"nucleus": "193Ir"}, "method": {"name": "r²SCAN", "program": "dft", "known_error": "These runs use's own PAW data, which differ from the ground state's."}, "notes": ["Spin–orbit coupling is left out, which can move the gradients at and beside Ir. In our tests it moved some heavy elements' by next to nothing, and Bi's in Bi₂Se₃ by over half."], "values": {"sites": {"Ir": {"isomer_shift_mm_per_s": 1.63, "quadrupole_splitting_mm_per_s": 5.41, "Vzz_1e21_V_per_m2": 32.6, "asymmetry": 0.69, "Vzz_axis": "towards a neighbouring La"}}}, "structure": {"cell": {"a": 5.557, "b": 6.012, "c": 7.367, "beta": 108.43}, "sites": [["La", "2e", 0.0988, 0.25, 0.4056], ["Mg", "2e", 0.0316, 0.25, 0.885], ["Mg", "4f", 0.4806, 0.5026, 0.2038], ["Ir", "2e", 0.6744, 0.25, 0.5257]], "relaxed_in": "r²SCAN", "starting_structure": "a calculated one from the Alexandria database"}, "ground_state": {"method": "r²SCAN", "program": "dft", "energy_above_hull_meV_per_atom": 38, "magnetic_order": "none"}, "notes_on_the_results": {"notes": ["The parameters are for atoms at rest. Velocities are for the γ ray of 73 keV. The splitting has the sign of eQVzz, for the ground level's tabulated quadrupole moment Q of +751 mb (Stone, IAEA, INDC(NDS)-0833, 2021).", "By Löwdin's projections in the DFT code, Ir's d orbitals hold 8.41 electrons, and dxy + dx²−y² − (dxz + dyz)/2 − dz² is +0.11, with z along the axis of Vzz. These counts move charge from anions to cations, so they compare only between sites with like neighbours, and to about 0.03 electron. A positive imbalance makes Vzz more positive, but uneven p orbitals, which aren't counted, often outweigh it.", "The isomer shift is against Ir metal, from the density at the nucleus by a straight line that is fitted to the measured shifts of 7 sites. So few sites make the known error itself unsure, and five of them are complex ions, which we calculated in salts of our own choice."]}, "run_times": {"this_property": ["r²SCAN single point with electric field gradients (10 atoms, 1,728 k-points): 43 s on 16 vCPUs (Intel Xeon).", "r²SCAN single point with electric field gradients on a coarser k-mesh as a check (10 atoms, 810 k-points): 2.6 min on 4 vCPUs (Intel Xeon).", "r²SCAN single point (10 atoms, 420 k-points): 17 s on 16 vCPUs (AMD EPYC).", "Together these used 26 vCPU-minutes."]}}